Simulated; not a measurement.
{"formula": "Ba3In2O4S2", "space_group": "I4/mmm", "property": "electric field gradients and quadrupole couplings", "method": {"name": "r²SCAN", "program": "dft", "known_error": "In our tests on 74 crystals, 83 quadrupole couplings of various elements lay typically 10% from the measured ones, and within 25% four times in five, though small ones can be far off."}, "notes": ["The gradients are for atoms at rest. Vzz is the tensor's principal value of largest size. A coupling is the size of eQVzz/h, for the isotope's tabulated quadrupole moment Q (Stone, IAEA, INDC(NDS)-0833, 2021). A site's number counts its element's sites in the structure's order.", "Spin–orbit coupling is left out, which can move the gradients at and beside In. In our tests it moved some heavy elements' by next to nothing, and Bi's in Bi₂Se₃ by over half.", "The remaining notes are on the crystal's structure and ground state.", "The gap of an oxide of Zn, Cd, In or tetravalent Sn in r²SCAN is often half the real one."], "values": {"sites": {"Ba1": {"Vzz_1e21_V_per_m2": -10.1, "asymmetry": 0.0, "isotope": "137Ba", "quadrupole_coupling_size_MHz": 57.5, "highest_NQR_line_MHz": 28.7}, "Ba2": {"Vzz_1e21_V_per_m2": 5.98, "asymmetry": 0.0, "isotope": "137Ba", "quadrupole_coupling_size_MHz": 34.1, "highest_NQR_line_MHz": 17.1}, "In": {"Vzz_1e21_V_per_m2": 5.3, "asymmetry": 0.0, "Vzz_axis": "along c", "isotope": "115In", "quadrupole_coupling_size_MHz": 98.9, "highest_NQR_line_MHz": 16.5}, "O": {"Vzz_1e21_V_per_m2": 10.3, "asymmetry": 0.31, "isotope": "17O", "quadrupole_coupling_size_MHz": 6.39, "highest_NQR_line_MHz": 1.88}, "S": {"Vzz_1e21_V_per_m2": 9.5, "asymmetry": 0.0, "isotope": "33S", "quadrupole_coupling_size_MHz": 15.9, "highest_NQR_line_MHz": 7.97}}}, "structure": {"cell": {"a": 4.322, "c": 23.701}, "sites": [["Ba", "2a", 0, 0, 0], ["Ba", "4e", 0, 0, 0.1665], ["In", "4e", 0, 0, 0.4091], ["O", "8g", 0, 0.5, 0.0753], ["S", "4e", 0, 0, 0.3045]], "relaxed_in": "r²SCAN", "starting_structure": "a calculated one from the Alexandria database"}, "ground_state": {"method": "r²SCAN", "program": "dft", "energy_above_hull_meV_per_atom": 83, "magnetic_order": "none"}, "notes_on_the_results": {"notes": ["By Löwdin's projections, In's p orbital along the axis of Vzz holds 0.47 electrons, and the two across it 0.43 each on average. These counts move charge from anions to cations, so they compare only between sites with like neighbours, and to about 0.03 electron. In our tests an imbalance of under 0.2 electron followed the gradient poorly."]}, "run_times": {"this_property": ["r²SCAN single point with electric field gradients (11 atoms, 243 k-points): 11 s on 4 vCPUs (AMD EPYC).", "r²SCAN single point (11 atoms, 243 k-points): 13 s on 4 vCPUs (AMD EPYC).", "Together these used 96 vCPU-seconds."]}}